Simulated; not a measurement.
{"material": "amorphous SiO₂/largely crystalline HfO₂ with an oxide layer of Tm, at 3.6×10¹⁴ cations/cm²", "family": "thinner and thicker dipole layers between amorphous silica and largely crystalline hafnia", "design": {"dopant": "Tm", "codopant": null, "share": 50, "cations": 4}, "added_cations_1e14_per_cm2": {"Tm": 3.63}, "method": "Learned potentials made this structure. NEP89 quenched the two films, and PET-MAD relaxed them, and then, with every mass set to 25 u, melted the middle of the stack at 5000 K, held it at 3200 K for 4.5 ps, cooled it to 1400 K in 9 ps and then to 100 K, and relaxed it. r²SCAN in our DFT code at 500 eV (PAW, Γ point, dipole correction) then relaxed it for up to 12 steps, towards 0.12 eV/Å. Atoms tagged 0 stayed where the potentials put them, and those tagged 2 moved as one body. The undoped stacks' and crystalline oxides' values were calculated beforehand in our DFT code, with the same PAW files. A threshold shift is the vacuum step of a blank, which is the same stack with a layer of HfO₂, less this stack's. The learned potential is poor for open 4f shells, so it melted Lu in place of Tm, and only the DFT relaxation tells the two apart. There Tm is trivalent, with its 4f electrons held in the core, so their levels are left out of the gap. The blank's layer has as many cations as this one. What HSE06 adds to the blank is taken from a blank with eight. No cell was tested for whether bonds still join the silica to the hafnia.", "check_against_measurements": "At this dose the method failed its check. With La, Al and Y, mean shifts from the blank were 0.165 V off, where predicting no shift gives 0.166, though the three came out in the measured order. From the stack with no layer, which wasn't the check's zero, they were 0.05 V off. The measured values were interpolated or scaled from other doses, and the other elements and quantities are unchecked at this one. No measured shift was compared for Tm.", "limits": "There is no silicon channel, gate metal or fixed charge, and the layer was put at the interface by hand. The potentials have no explicit long-range electrostatics. PET-MAD's energies favour large dipoles more than r²SCAN's do, so it probably exaggerates differences between layers. The slab's free faces can set its gap. The melt's height is fixed by an assumed volume for each oxide, which the added thickness mostly repeats.", "note": "This is one small glass. Its step scatters from glass to glass by 0.6 to 1.2 V, depending on the layer, so only the mean of many is a prediction. A state's shares are as our DFT code divides it among the atoms, and another division would give other shares.", "caution": "Some of these results are doubtful; see the notes after them.", "zero_of_the_shifts": "The blank only adds HfO₂ to HfO₂, which should shift nothing, yet its vacuum step lies 0.21 ± 0.05 V from that of the stack with no layer, for an unknown cause. So the zero of these shifts is unsure by about that much, and those from the blank were mostly more negative than the measured ones. This layer's mean shift is negative from the blank and positive from the stack with no layer, so the calculation doesn't show which way it moves a threshold.", "threshold_shift_of_all_cells_V": {"mean": -0.012, "standard_error": 0.068, "cells": 128, "mean_from_the_stack_with_no_layer": 0.201}, "r2SCAN": {"vacuum_step_hafnia_less_silica_eV": -3.062, "slab_gap_eV": 1.935, "highest_filled_state_shares": {"Si": 0.05, "O": 0.95, "Hf": 0.0, "Tm": 0.0}, "lowest_empty_state_shares": {"Si": 0.0, "O": 0.43, "Hf": 0.57, "Tm": 0.01}, "threshold_shift_V": 1.406, "largest_force_left_eV_per_angstrom": 0.1, "dopants": {"Tm": {"effective_coordination_number": 5.87, "oxygen_bond_angstrom": 2.252, "share_of_its_oxygens_on_Si": 0.29, "share_of_its_oxygens_on_Hf": 0.81}}, "Si_O_Si_bridges": 45, "oxygens_on_one_Si": 7, "O_O_bonds": 0}, "structure_from_the_learned_potentials": {"cell_angstrom": [10.5, 10.5, 28.0], "elements": "Si O O Si O O Si O O O O O O O O O O O Si Si O Si O O O O Si Si O O Si O O Si Si O Si O Si Si O O O O Si Si O O O O O O O Si Si O O O Si Si Si O O Si O O O Si O O O Si O O O O Hf O O O O Hf O O O O Hf O O O O O O Hf O Hf O O Hf O O O O Hf Hf Hf Hf Hf O Hf Hf Hf Hf O Hf Hf Hf O Hf O O O O Hf O Hf O O O O O O O O O O Hf O O Hf O Hf O O O O Tm O O O Tm O Tm Tm", "tags": "0010011010001101100100001001101110110010011110000110110111001001011101011112112111121122221212222122122211212111212211221112211122121222112221121111111111", "positions_angstrom": [[9.808, 4.388, 6.266], [6.827, 3.411, 8.06], [9.044, 9.32, 12.207], [0.954, 9.727, 6.713], [6.502, 7.398, 5.717], [3.014, 4.894, 11.398], [3.279, 4.791, 9.713], [2.878, 5.903, 8.622], [8.611, 7.509, 10.053], [0.759, 0.532, 5.728], [5.803, 4.938, 6.269], [9.678, 7.114, 7.721], [3.756, 6.146, 13.905], [4.369, 0.724, 11.919], [9.866, 4.404, 7.881], [3.228, 8.377, 9.694], [9.063, 1.397, 12.122], [4.779, 7.23, 7.554], [6.358, 0.833, 6.701], [8.528, 0.054, 11.357], [8.28, 4.0, 5.872], [10.03, 7.358, 6.158], [0.396, 3.266, 5.773], [7.738, 0.859, 7.6], [6.521, 4.231, 10.515], [0.888, 8.255, 6.032], [6.811, 3.658, 6.463], [9.977, 6.942, 10.771], [1.974, 10.125, 11.152], [4.859, 0.7, 7.417], [0.205, 4.214, 9.293], [4.66, 6.122, 9.979], [6.315, 2.494, 12.475], [3.263, 0.778, 7.852], [5.816, 3.376, 9.312], [2.892, 3.602, 13.621], [3.914, 7.117, 8.898], [10.159, 9.804, 7.735], [5.879, 1.289, 11.448], [6.037, 6.415, 6.913], [4.265, 3.652, 8.879], [0.334, 3.156, 12.847], [5.842, 1.858, 9.958], [1.774, 3.923, 9.378], [2.894, 5.113, 12.99], [0.844, 1.93, 6.578], [7.196, 6.24, 8.071], [6.655, 10.052, 5.72], [10.175, 5.834, 5.591], [2.215, 2.147, 11.518], [9.699, 6.692, 12.339], [2.39, 1.992, 7.141], [0.699, 7.95, 10.462], [2.959, 0.856, 10.957], [7.415, 8.677, 6.114], [8.982, 0.243, 9.82], [10.334, 5.516, 10.167], [3.325, 0.97, 9.432], [9.21, 0.554, 8.247], [8.287, 7.394, 8.489], [1.861, 2.483, 13.061], [6.299, 2.237, 5.857], [8.869, 8.301, 5.47], [2.128, 8.53, 10.907], [10.222, 1.77, 7.778], [8.512, 3.957, 12.277], [6.897, 0.055, 11.516], [6.825, 4.037, 12.074], [7.6, 8.695, 7.757], [9.957, 3.025, 10.204], [2.43, 9.941, 7.381], [9.619, 2.841, 11.743], [4.183, 0.476, 16.618], [8.938, 3.372, 15.125], [5.994, 3.591, 15.321], [6.274, 9.006, 22.518], [7.292, 2.171, 15.421], [1.404, 5.705, 13.498], [2.776, 9.009, 22.52], [6.228, 0.552, 18.659], [9.7, 5.238, 18.822], [8.998, 8.078, 13.763], [8.24, 6.271, 14.38], [4.52, 6.603, 20.516], [9.978, 2.512, 18.07], [6.276, 5.782, 18.912], [4.519, 2.605, 22.092], [9.772, 6.567, 22.477], [1.022, 9.328, 20.707], [2.772, 3.754, 22.53], [3.34, 9.111, 14.995], [6.27, 1.312, 22.463], [5.171, 6.308, 16.351], [2.773, 10.443, 20.987], [1.015, 1.357, 20.507], [6.274, 10.444, 20.99], [4.518, 1.353, 20.507], [4.571, 8.523, 17.817], [9.774, 10.447, 20.993], [9.774, 9.011, 22.525], [7.474, 2.889, 17.377], [4.523, 9.326, 20.701], [8.023, 1.356, 20.511], [4.524, 7.859, 22.097], [1.026, 1.286, 18.372], [8.151, 1.344, 18.436], [1.02, 2.605, 22.097], [2.873, 9.289, 16.976], [6.267, 3.754, 22.52], [0.99, 6.204, 17.966], [8.11, 6.746, 18.412], [9.24, 4.116, 17.036], [8.025, 7.86, 22.098], [0.223, 8.163, 14.746], [6.271, 5.194, 20.996], [2.771, 5.195, 21.003], [4.563, 6.552, 18.2], [1.087, 10.367, 16.922], [1.023, 7.861, 22.102], [9.77, 1.315, 22.468], [2.484, 8.039, 12.405], [2.836, 10.494, 18.859], [7.618, 8.533, 17.849], [9.772, 5.197, 21.004], [8.026, 6.605, 20.515], [2.219, 7.498, 14.259], [9.754, 0.077, 18.861], [7.872, 5.579, 16.791], [8.023, 4.079, 20.71], [8.026, 9.328, 20.705], [2.816, 5.617, 18.764], [2.773, 6.566, 22.473], [8.155, 0.528, 16.614], [2.768, 1.312, 22.458], [1.022, 4.081, 20.715], [6.276, 6.564, 22.468], [6.42, 5.484, 15.07], [0.367, 5.113, 16.397], [4.518, 4.077, 20.705], [8.021, 2.608, 22.097], [9.77, 3.756, 22.529], [4.23, 1.376, 18.397], [2.148, 7.426, 16.749], [1.018, 6.608, 20.519], [2.647, 2.494, 18.179], [10.063, 7.611, 17.975], [4.013, 0.523, 14.362], [7.97, 8.883, 15.235], [6.102, 0.649, 14.857], [6.246, 5.107, 13.068], [6.357, 9.637, 16.568], [2.076, 1.238, 14.017], [9.602, 9.259, 16.752], [9.898, 5.018, 13.859]]}, "structure_after_r2SCAN": {"cell_angstrom": [10.5, 10.5, 28.0], "elements": "Si O O Si O O Si O O O O O O O O O O O Si Si O Si O O O O Si Si O O Si O O Si Si O Si O Si Si O O O O Si Si O O O O O O O Si Si O O O Si Si Si O O Si O O O Si O O O Si O O O O Hf O O O O Hf O O O O Hf O O O O O O Hf O Hf O O Hf O O O O Hf Hf Hf Hf Hf O Hf Hf Hf Hf O Hf Hf Hf O Hf O O O O Hf O Hf O O O O O O O O O O Hf O O Hf O Hf O O O O Tm O O O Tm O Tm Tm", "tags": "0010011010001101100100001001101110110010011110000110110111001001011101011112112111121122221212222122122211212111212211221112211122121222112221121111111111", "positions_angstrom": [[9.808, 4.388, 6.266], [6.827, 3.411, 8.06], [9.07, 9.354, 12.156], [0.954, 9.727, 6.713], [6.502, 7.398, 5.717], [3.063, 4.806, 11.39], [3.296, 4.793, 9.703], [2.878, 5.903, 8.622], [8.616, 7.494, 10.053], [0.759, 0.532, 5.728], [5.803, 4.938, 6.269], [9.678, 7.114, 7.721], [3.765, 6.109, 13.876], [4.357, 0.762, 11.893], [9.866, 4.404, 7.881], [3.236, 8.401, 9.66], [9.019, 1.435, 12.112], [4.779, 7.23, 7.554], [6.358, 0.833, 6.701], [8.513, 0.086, 11.339], [8.28, 4.0, 5.872], [10.03, 7.358, 6.158], [0.396, 3.266, 5.773], [7.738, 0.859, 7.6], [6.52, 4.238, 10.465], [0.888, 8.255, 6.032], [6.811, 3.658, 6.463], [10.013, 6.946, 10.717], [1.984, 10.127, 11.168], [4.859, 0.7, 7.417], [0.228, 4.21, 9.27], [4.646, 6.141, 9.999], [6.343, 2.503, 12.457], [3.263, 0.778, 7.852], [5.809, 3.37, 9.289], [2.877, 3.552, 13.621], [3.914, 7.117, 8.898], [10.159, 9.804, 7.735], [5.879, 1.299, 11.429], [6.037, 6.415, 6.913], [4.265, 3.652, 8.879], [0.307, 3.178, 12.815], [5.842, 1.858, 9.943], [1.788, 3.908, 9.37], [2.919, 5.059, 12.963], [0.844, 1.93, 6.578], [7.196, 6.24, 8.071], [6.655, 10.052, 5.72], [10.175, 5.834, 5.591], [2.185, 2.15, 11.495], [9.767, 6.696, 12.291], [2.39, 1.992, 7.141], [0.698, 7.99, 10.388], [2.939, 0.871, 10.937], [7.415, 8.677, 6.114], [8.979, 0.267, 9.817], [10.389, 5.522, 10.139], [3.325, 0.975, 9.426], [9.21, 0.554, 8.247], [8.287, 7.394, 8.489], [1.809, 2.477, 13.031], [6.299, 2.237, 5.857], [8.869, 8.301, 5.47], [2.129, 8.541, 10.853], [10.222, 1.77, 7.778], [8.498, 4.0, 12.225], [6.884, 0.054, 11.507], [6.826, 4.054, 12.012], [7.6, 8.695, 7.757], [9.96, 3.031, 10.184], [2.43, 9.941, 7.381], [9.594, 2.87, 11.711], [4.126, 0.454, 16.461], [8.867, 3.342, 14.982], [5.926, 3.617, 15.236], [6.223, 9.017, 22.312], [7.197, 2.168, 15.216], [1.43, 5.666, 13.433], [2.724, 9.02, 22.314], [6.169, 0.518, 18.48], [9.65, 5.215, 18.628], [8.97, 8.057, 13.643], [8.182, 6.258, 14.234], [4.469, 6.615, 20.31], [9.921, 2.488, 17.886], [6.211, 5.77, 18.722], [4.467, 2.617, 21.886], [9.721, 6.578, 22.271], [0.971, 9.339, 20.501], [2.721, 3.765, 22.324], [3.335, 9.078, 14.876], [6.218, 1.324, 22.257], [5.203, 6.486, 16.194], [2.721, 10.454, 20.78], [0.963, 1.369, 20.301], [6.223, 10.455, 20.784], [4.467, 1.364, 20.3], [4.484, 8.534, 17.729], [9.722, 10.459, 20.787], [9.723, 9.022, 22.319], [7.406, 2.863, 17.212], [4.472, 9.337, 20.495], [7.971, 1.368, 20.305], [4.473, 7.871, 21.89], [0.98, 1.284, 18.167], [8.09, 1.304, 18.221], [0.968, 2.617, 21.891], [2.822, 9.283, 16.827], [6.216, 3.766, 22.314], [0.925, 6.164, 17.736], [8.061, 6.744, 18.212], [9.142, 4.072, 16.873], [7.974, 7.871, 21.891], [0.173, 8.136, 14.67], [6.219, 5.205, 20.79], [2.72, 5.206, 20.796], [4.499, 6.563, 18.023], [1.048, 10.352, 16.744], [0.972, 7.873, 21.896], [9.719, 1.326, 22.261], [2.476, 7.993, 12.331], [2.781, 10.515, 18.679], [7.59, 8.541, 17.695], [9.721, 5.208, 20.797], [7.974, 6.617, 20.309], [2.199, 7.459, 14.172], [9.713, 0.059, 18.661], [7.806, 5.556, 16.63], [7.972, 4.091, 20.504], [7.975, 9.34, 20.498], [2.75, 5.6, 18.571], [2.721, 6.578, 22.267], [8.091, 0.514, 16.403], [2.717, 1.324, 22.252], [0.97, 4.092, 20.509], [6.224, 6.575, 22.261], [6.369, 5.511, 14.93], [0.257, 5.1, 16.163], [4.466, 4.088, 20.499], [7.969, 2.619, 21.891], [9.718, 3.768, 22.323], [4.183, 1.394, 18.199], [2.119, 7.398, 16.577], [0.967, 6.62, 20.313], [2.591, 2.486, 17.943], [10.017, 7.575, 17.771], [3.935, 0.508, 14.22], [7.901, 8.852, 15.084], [6.023, 0.631, 14.71], [6.172, 5.115, 12.964], [6.28, 9.572, 16.384], [1.959, 1.211, 13.972], [9.559, 9.259, 16.567], [9.911, 5.037, 13.83]]}, "notes_on_the_results": {"known_limit": "Where our DFT code holds a lanthanide's 4f shell in the core, it uses pslibrary's PAW files with an added f projector. That projector was set by agreement with VASP, so a repeat in VASP isn't wholly independent. "}, "run_times": ["melt and quench of 2 cells with the learned potential PET-MAD, 64 runs (154 atoms): 1,906 to 5,126 s each on 4 vCPUs (AMD EPYC, Intel Xeon).", "r²SCAN relaxation in our DFT code, 128 runs (154 atoms): 114 to 823 s each on 16 vCPUs (AMD EPYC, Intel Xeon).", "HSE06 single point in our DFT code, 4 runs (154 atoms): 477 to 564 s each on 16 vCPUs (AMD EPYC)."]}